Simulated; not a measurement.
{"formula": "La6Ag5Ga", "space_group": "Immm", "property": "Bader charges", "method": {"name": "r²SCAN, with Bader's analysis of the density", "program": "our DFT code", "known_error": "In our tests on over 100 crystals, our DFT code's and VASP's mean charges of an element differed by 0.01 e in the median, and by about 0.3 e at most, in perchlorates, where our DFT code's match a calculation with all the electrons."}, "notes": ["A Bader charge is not an oxidation state: in a salt it's usually smaller, and in an alloy it also counts how the atoms share the space.", "Our own script averages the atoms' charges, and gives any maximum of the density on a bond between two like atoms of a non-metal or metalloid to those atoms.", "Electrons between the atoms, as in an electride, count as an atom's unless the density has a maximum there."], "structure": {"cell": {"a": 5.378, "b": 7.649, "c": 16.14}, "sites": [["La", "4g", 0, 0.2548, 0], ["La", "8l", 0, 0.2471, 0.3355], ["Ag", "2b", 0, 0.5, 0.5], ["Ag", "4i", 0, 0, 0.1668], ["Ag", "4j", 0.5, 0, 0.3299], ["Ga", "2c", 0.5, 0.5, 0]], "relaxed_in": "r²SCAN", "starting_structure": "a calculated one from the Alexandria database"}, "values": {"mean_charges_e": {"La": 1.31, "Ag": -1.28, "Ga": -1.44}, "mean_basin_volumes_Å3": {"La": 25.0, "Ag": 30.3, "Ga": 30.6}}, "ground_state": {"method": "r²SCAN", "program": "our DFT code", "energy_above_hull_meV_per_atom": 16, "magnetic_order": "none"}, "run_times": {"this_property": ["Our DFT code, r²SCAN single point with Bader charges (12 atoms, 243 k-points): 48 s on 4 vCPUs (AMD EPYC)."]}}